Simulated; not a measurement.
{"formula": "MgO", "space_group": "Fm-3m", "property": "the electronic permittivity and Born charges in a chosen functional, on the same structure", "method": {"name": "the electrons' response, starting from the crystal as relaxed in r²SCAN", "program": "our DFT code", "settings": {"functional": "r2scan"}, "run_in": "r²SCAN", "as_run": ["Our DFT code calculated the response to a field by perturbation theory in r²SCAN, on the structure from r²SCAN."], "by_quantity": ["birefringence: r²SCAN, on the structure from r²SCAN, of the electrons alone, at long wavelengths; in size", "electronic permittivity: r²SCAN, on the structure from r²SCAN", "refractive index: r²SCAN, on the structure from r²SCAN, of the electrons alone, at long wavelengths"], "in_general": "Perturbation theory in the chosen functional, with no U, gives the electrons' response to a uniform field, with local fields and exchange and correlation. The structure and magnetic order stay the ground state's, so a difference between functionals is the electrons' alone. Against about 20 crystals' measurements, the mean permittivity in PBEsol was typically 10% high, in r²SCAN 4% high and in HSE06 2% off, more at narrow gaps. Our DFT code, or in a repeat VASP, gives the permittivity and the Born charges, and our own scripts impose the crystal's symmetry and the charges' sum rule, and take square roots for the indices."}, "notes": ["Our DFT code calculated the response to a field by perturbation theory in r²SCAN, on the structure from r²SCAN."], "structure": {"cell": {"a": 4.204}, "sites": [["Mg", "4a", 0, 0, 0], ["O", "4b", 0.5, 0.5, 0.5]], "relaxed_in": "r²SCAN", "starting_structure": "a measured one from the Crystallography Open Database"}, "values": {"electronic_permittivity_in_r²SCAN": 3.0, "refractive_index_in_r²SCAN": 1.731, "birefringence_in_r²SCAN": 0}, "notes_on_the_results": {"notes": ["Electronic permittivity ε∞, with the ions held: 3.00. Well below the gap and above the vibrations, the mean gives a refractive index of 1.731.", "Born charges in e, as means over directions: Mg +1.98, O −1.98."]}, "run_times": {"this_calculation": ["Our DFT code, r²SCAN single point (2 atoms, 8×8×8 k-mesh): 1 s on 4 vCPUs (Intel Xeon).", "Our DFT code, r²SCAN DFPT permittivity and Born charges with their ground state (2 atoms, 8×8×8 k-mesh, 8×8×8 k-mesh for the field's response in a reduced basis): 8 s on 4 vCPUs (Intel Xeon).", "Together these used 36 vCPU-seconds."]}}